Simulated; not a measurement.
{"formula": "K2TlFeF6", "space_group": "P2_1/c", "property": "effective masses", "method": {"name": "r²SCAN+U without spin–orbit coupling or phonons, as the bare bands' conductivity masses, averaged over each edge's carriers at 300 K", "program": "The DFT code and BoltzTraP2 26.3.1"}, "notes": ["A carrier's mass is the harmonic mean over directions.", "The distance to the next band is the least at one k-point, among the states within 0.1 eV of the edge.", "Spin–orbit coupling on its heavy atoms can change the masses markedly.", "The moments are held in their order, which a real crystal may have lost at 300 K. Another order, even of nearly the same energy, can halve or double a heavy mass.", "Values are capped at 50 mₑ. A heavier mass is only rough, and the interpolation's noise can make it far too light.", "These masses can depend strongly on the U, and with the same U two codes differed by a quarter in one of our tests. Real carriers in such a crystal may hop as small polarons, which are left out.", "The remaining notes are on the crystal's structure and ground state.", "In our tests on five chlorides and bromides, the gap in r²SCAN with a U was up to 1.5 eV too narrow. We have tested no fluoride, whose gap may be several eV too narrow.", "r²SCAN+U can choose the wrong magnetic order, or give one to a crystal that really has none."], "caution": "Some of these results are doubtful; see the notes after them.", "structure": {"cell": {"a": 6.127, "b": 6.475, "c": 10.716, "beta": 125.53}, "sites": [["K", "4e", 0.2621, 0.0523, 0.7446], ["Tl", "2a", 0, 0, 0], ["Fe", "2d", 0.5, 0, 0.5], ["F", "4e", 0.1843, 0.0632, 0.2953], ["F", "4e", 0.2829, 0.6639, 0.0417], ["F", "4e", 0.4259, 0.2445, 0.5773]], "relaxed_in": "r²SCAN+U (U = 2.5 eV on Fe)", "starting_structure": "a calculated one from the Alexandria database"}, "values": {"electron_mass_mₑ": "over 50", "electron_masses_by_direction_mₑ": {"along b": "over 50", "at 17° from the normal to the bc plane": "over 50", "at 17° from c": "over 50"}, "electron_density_of_states_mass_mₑ": 47, "effective_density_of_conduction_states_at_300_K_per_cm3": 8e+21, "distance_to_the_next_conduction_band_of_its_spin_eV": 0.0, "hole_mass_mₑ": 2.0, "hole_masses_by_direction_mₑ": {"along b": 1.5, "at 11° from a": 2.0, "at 11° from the normal to the ab plane": 3.0}, "hole_density_of_states_mass_mₑ": 3.4, "effective_density_of_valence_states_at_300_K_per_cm3": 1.6e+20, "distance_to_the_next_valence_band_of_its_spin_eV": 0.0}, "ground_state": {"method": "r²SCAN+U", "program": "dft", "energy_above_hull_meV_per_atom": 19, "magnetic_order": "antiferromagnetic"}, "notes_on_the_results": {"notes": ["Electrons: 250 mₑ along b, 740 at 17° from the normal to the bc plane and 3700 at 17° from c, with a harmonic mean of 530. Their density-of-states mass, with all bands and valleys, is 46.7 mₑ. At the edge's own wavevector, the next band of its spin lies 0.01 eV higher. Among the states within 0.1 eV of the edge, that vertical distance falls to zero.", "Two bands of one spin meet at the valence top, to within 5 meV.", "The magnetic cell is twice as large as the crystal's primitive cell. That folds the bands, so the next band can be the same one, brought from another wavevector."], "on_the_method": {"known_error": "We have no test on magnets or on bands as narrow as its electrons', whose masses depend strongly on the functional and the U, and whose real carriers often hop as small polarons."}}, "run_times": {"this_property": ["r²SCAN+U single point with band energies, 7 runs (40 atoms, 54 k-points, spin-polarised): from 51 s (bands at 28 k-points) to 4.1 min (bands at 197 k-points) on 16 vCPUs (Intel Xeon), summing to 21 min.", "BoltzTraP2, band interpolation and Boltzmann transport (40 atoms, 20 bands, 448 irreducible k-points): 7 s on 4 vCPUs (Intel Xeon).", "Together these used 5.7 vCPU-hours."]}}